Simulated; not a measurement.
{"formula": "Sn4BiSb2", "space_group": "R-3m", "property": "Bader charges", "method": {"name": "r²SCAN+rVV10, with Bader's analysis of the density", "program": "our DFT code", "known_error": "In our tests on over 100 crystals, our DFT code's and VASP's mean charges of an element differed by 0.01 e in the median, and by about 0.3 e at most, in perchlorates, where our DFT code's match a calculation with all the electrons."}, "notes": ["Sites are numbered by element in the order of the structure's list, and are given only where an element's atoms differ by 0.05 e or more.", "A Bader charge is not an oxidation state: in a salt it's usually smaller, and in an alloy it also counts how the atoms share the space.", "Our own script averages the atoms' charges, and gives any maximum of the density on a bond between two like atoms of a non-metal or metalloid to those atoms.", "Electrons between the atoms, as in an electride, count as an atom's unless the density has a maximum there.", "The values leave out spin–orbit coupling."], "structure": {"cell": {"a": 4.36, "c": 37.754}, "sites": [["Sn", "6c", 0, 0, 0.14], ["Sn", "6c", 0, 0, 0.2849], ["Bi", "3a", 0, 0, 0], ["Sb", "6c", 0, 0, 0.4313]], "relaxed_in": "r²SCAN+rVV10", "starting_structure": "a calculated one from the Open Quantum Materials Database"}, "values": {"mean_charges_e": {"Sn": 0.28, "Bi": -0.31, "Sb": -0.41}, "charges_of_unlike_sites_e": {"Sn1": 0.23, "Sn2": 0.33}, "mean_basin_volumes_Å3": {"Sn": 27.3, "Bi": 33.7, "Sb": 32.2}}, "ground_state": {"method": "r²SCAN+rVV10", "program": "our DFT code", "energy_above_hull_meV_per_atom": 36, "magnetic_order": "none"}, "run_times": {"this_property": ["Our DFT code, r²SCAN+rVV10 single point with Bader charges (7 atoms, 432 k-points): 24 s on 4 vCPUs (AMD EPYC)."]}}